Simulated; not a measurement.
{"formula": "Li2HfF6", "space_group": "P-31m", "property": "point defect", "of": {"defect": "Hf vacancy"}, "method": {"name": "r²SCAN supercell at one k-point, searched from several starting structures in PBEsol, corrected for its size, and set against HSE06's band edges", "program": "VASP 6.6.1, with our DFT code for the band edges and the permittivity, and pydefect 0.10.1 for the correction"}, "notes": ["Charges from +4 to −4 were calculated, in a supercell of 72 atoms whose images lie 9.9 Å apart. There, at one mean-value k-point, away from Γ, VASP relaxed 54 defect structures with PBEsol, and then, with r²SCAN, the best at each charge that the defect held. A relaxation stops, often at its first step in the second functional, once it is predicted to gain under 4 meV more in the first or 8 meV in the second, and that gain is counted. One that runs out of steps may have up to 50 meV left. The size correction (after Kumagai and Oba) uses a static permittivity of 7.9 to 9.8 by axis.", "The band edges are HSE06's, by our DFT code, 9.9 eV apart. Aligned by the mean electrostatic potential, HSE06's valence-band top lies 1.06 eV below r²SCAN's, and its conduction-band bottom 0.59 eV above r²SCAN's, whose gap is 8.25 eV with the supercell's settings. These values leave out spin–orbit coupling, which narrows the ground state's gap by 0.08 eV. Unless it is said below, a deep level stays put while those edges move, so its depth changes by that edge's shift.", "Each charge's spin was chosen at a k-point that splits degenerate levels, and in PBEsol unless another came close there, so a higher one may be the true one. Only the nearest neighbours are listed, so longer bonds may be left out.", "The remaining notes are on the crystal's structure and ground state.", "The gap of a halide in r²SCAN is typically 25 to 35% too narrow, by our tests."], "caution": "Some of these results are doubtful; see the notes after them.", "values": {"stable_charges": null, "transition_levels": null}, "structure": {"cell": {"a": 4.942, "c": 4.62}, "sites": [["Li", "2c", "1/3", "2/3", 0], ["Hf", "1b", 0, 0, 0.5], ["F", "6k", 0.3293, 0, 0.2442]], "relaxed_in": "r²SCAN", "starting_structure": "a measured one from the Crystallography Open Database"}, "ground_state": {"method": "r²SCAN", "program": "our DFT code", "energy_above_hull_meV_per_atom": 0, "magnetic_order": "none"}, "notes_on_the_results": {"notes": ["The defect's levels aren't settled, since at a charge of +2, 0 and −2 a run didn't finish or didn't settle, and at a charge of +4, +3 and −4 the whole cell rearranged. Started from the same rearrangement, the perfect supercell gains nothing that matters in PBEsol, so the rearrangement is the defect's own, and reaches too far for this cell.", "The study goes on without counting those runs of the defect, so none of the numbers below is settled. That leaves no calculated state at a charge of +3, though one there may be stable. It may lie far lower, so any formation energy below may be far too high, and any charge beyond those that were calculated is a guess. As the Fermi level rises through the gap, the defect's charge goes from +2 to 0, then −2, then −3, then −4. (+2/0) lies 1.63 eV above the valence-band top and 8.27 eV below the conduction-band bottom. It takes more than one electron at once, but there the charge +1 lies 0.09 eV higher, so near that a negative U isn't shown. (0/−2) lies 3.30 eV above the valence-band top and 6.60 eV below the conduction-band bottom. It takes more than one electron at once, but there the charge −1 lies 0.04 eV higher, so near that a negative U isn't shown. (−2/−3) lies 3.83 eV above the valence-band top and 6.08 eV below the conduction-band bottom. (−3/−4) lies 5.55 eV above the valence-band top and 4.35 eV below the conduction-band bottom.", "At a charge of −4, one F atom nearby moves 1.0 Å away from the site, and then has 2 Li at 1.93 to 1.97 Å and 1 Hf at 2.14 Å, while 2 other F atoms move 1.0 Å away from the site. At a charge of −3, with one unpaired electron and 98% of the atoms' spin on two F, one F atom nearby moves 1.2 Å, and then has 2 Li at 1.90 to 1.92 Å and 1 Hf at 2.20 Å, while 3 other F atoms move 1.0 to 1.1 Å away from the site. At a charge of −2, one F atom nearby moves 2.3 Å, into the empty site, and then has 2 F at 1.70 Å, while one other F atom moves 1.2 Å. At a charge of 0, one F atom nearby moves 2.3 Å, into the empty site, and then has 2 F at 1.70 Å, while one other F atom moves 2.3 Å, and 5 atoms have between them formed 3 F–F bonds of 1.70 Å. At a charge of +2, with two unpaired electrons and 69% of the atoms' spin on two F, one F atom nearby moves 1.6 Å, and then has 1 F at 1.41 Å, while one other F atom moves 1.6 Å, and 4 atoms have between them formed 2 F–F bonds of 1.41 Å.", "Formation energy, not settled: 2.53 eV with the Fermi level in mid-gap (3.68 eV at the valence-band top and −16.68 eV at the conduction-band bottom), under the conditions of growth that favour the defect most, with a chemical potential, counted from the element at 0 K, of −16.29 eV for Hf, in equilibrium with F₂ gas at 1000 K and 1 bar and solid Li₄HfF₈ (structure by analogy). Under the conditions that favour it least, it costs 16.29 eV more. Where the energy is below zero, the defect would form until it had moved the Fermi level.", "At a charge of −4 the defect can capture a hole from the valence-band top, which frees 5.55 eV. Its luminescence isn't settled, since its levels aren't, so these numbers are only for information. The atoms then move, by 15.3 amu^½ Å in mass-weighted distance, and give 1.81 eV to phonons, so the emission peaks at 3.74 eV. Of that relaxation, 1.13 eV is the correction for the cell's size, mostly for the ions' polarisation beyond it. The motion and its forces are only those within the cell. By the forces that set off that motion, the phonons' mean energy is 56 meV, and so the Huang–Rhys factor is 32. That makes the band 0.75 eV wide at half its height in the cold, and 0.84 eV at 300 K. The two states' parabolas cross 1.9 eV up, which is the classical barrier to capture without light. Any error in HSE06's gap passes into these energies.", "At a charge of +4, +2, 0, −2 and −4 at least one starting structure didn't settle, or rearranged the whole cell, and is left out. At a charge of −2 or above, the vacancy's holes can bond the anions around it in many ways. So further starting structures brought those anions together, or moved one towards the empty site. The most promising new structures, if any, were also relaxed in r²SCAN, and count where it finds them clearly lower. A still lower one isn't ruled out.", "These further numbers aren't settled. States at a charge of +4, +3 and −4 aren't counted, since the whole cell rearranged. If they are counted, then by r²SCAN's own states, at +4, +3, +2, +1, 0, −1, −2, −3 and −4, (+4/+3) lies 0.02 eV above the valence-band top, (+3/+2) lies 0.43 eV above the valence-band top and (−2/−4) lies 3.69 eV above the valence-band top. The formation energy in mid-gap is then 1.12 eV, under the conditions of growth that favour the defect most.", "The remaining notes are on the crystal's structure and ground state.", "Learned potentials relaxed some other structures of this formula and put them higher, and DFT didn't calculate them, so one may still be lower."], "on_the_method": {"known_error": "This sort of defect wasn't checked systematically, but donors' levels deeper than 0.1 eV were 0.4 eV from measured ones on average, and anion vacancies' 0.6 eV; formation energies were 0.5 eV off for Schottky and Frenkel pairs, nearly all in halides, and a like calculation of neutral oxygen vacancies was 0.8 eV off."}}, "run_times": {"this_property": ["Our DFT code, r²SCAN single point (9 atoms, 5×5×5 k-mesh): 7 s on 4 vCPUs (Intel Xeon).", "Our DFT code, HSE06 single point with band energies (9 atoms, 4×4×4 k-mesh, bands at 2 k-points): 8 s on 16 vCPUs (AMD EPYC).", "Our DFT code, r²SCAN single point with band energies (9 atoms, 252 k-points, bands at 4 k-points): 10 s on 4 vCPUs (Intel Xeon).", "Our DFT code, r²SCAN DFPT Γ-point phonons, permittivity and Born charges with their ground state (9 atoms, 5×5×5 k-mesh, further k-points of its own for the field's response): 13 s on 16 vCPUs (Intel Xeon).", "pydefect, finite-size charge corrections, 57 runs: 2 to 3 s each on 4 vCPUs, summing to 2.1 min.", "Its runs, timed or not, include those on the perfect crystal, and any on an element, but not those behind its hull of competing phases."]}}